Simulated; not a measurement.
{"formula": "WMo2S6", "space_group": "P3m1", "property": "Pockels effect", "method": {"name": "r²SCAN perturbation theory for χ⁽²⁾, the Raman tensors and the Born charges, and r²SCAN+rVV10 finite displacements for the vibrations at Γ, in a clamped cell at 0 K and at low optical frequency", "program": "The DFT code, with our own scripts for combining those by Veithen, Gonze and Ghosez's formula", "known_error": "In our tests on three crystals whose gaps in r²SCAN are under 1.5 eV, CdSe's r was 0.9 times the measured one, GaAs's 1.4 times, and CuCl's had the wrong sign."}, "notes": ["r is in Voigt's notation, with x along a and z along c. Symmetry gives the entries that aren't listed, and all change sign in the inverted crystal.", "Each largest value is over all polarisations of the light and directions of the field. The field's sense, which isn't given, is the one that makes r positive, and its parts' signs follow that.", "A field E changes the refractive index n by −n³rE/2.", "The values leave out spin–orbit coupling."], "caution": "Some of these results are doubtful; see the notes after them.", "values": {"largest_r_pm_per_V": 0.16, "largest_n3r_pm_per_V": 7.76, "largest_n3r_over_the_permittivity_along_the_field_pm_per_V": 0.66, "of_the_largest_r": {"light_polarised": "at θ = 76° from z and φ = 30° from x", "field": "at θ = 84° from z and φ = 30° from x", "electrons_part_pm_per_V": 0.15, "ions_part_pm_per_V": 0.01, "clamped_permittivity_along_the_field": 13.8, "vibrations_that_give_most": [{"frequency_cm-1": 384, "part_pm_per_V": -0.04, "kinetic_energy": "60% on S and 40% on Mo"}, {"frequency_cm-1": 384, "part_pm_per_V": 0.04, "kinetic_energy": "60% on S and 40% on Mo"}, {"frequency_cm-1": 356, "part_pm_per_V": 0.01, "kinetic_energy": "74% on S and 26% on W"}]}, "of_the_largest_n3r": {"light_polarised": "at θ = 86° from z and φ = 30° from x", "field": "at θ = 83° from z and φ = 30° from x", "refractive_index": 3.692, "r_pm_per_V": 0.15, "electrons_part_pm_per_V": 0.14, "ions_part_pm_per_V": 0.01, "vibrations_that_give_most": [{"frequency_cm-1": 384, "part_pm_per_V": -0.04, "kinetic_energy": "60% on S and 40% on Mo"}, {"frequency_cm-1": 384, "part_pm_per_V": 0.04, "kinetic_energy": "60% on S and 40% on Mo"}]}, "of_the_largest_n3r_over_the_permittivity": {"light_polarised": "at θ = 86° from z and φ = 28° from x", "field": "at θ = 37° from z and φ = 33° from x", "refractive_index": 3.697, "r_pm_per_V": 0.11, "electrons_part_pm_per_V": 0.1, "ions_part_pm_per_V": 0.01, "clamped_permittivity_along_the_field": 8.19, "vibrations_that_give_most": [{"frequency_cm-1": 384, "part_pm_per_V": -0.02, "kinetic_energy": "60% on S and 40% on Mo"}, {"frequency_cm-1": 384, "part_pm_per_V": 0.02, "kinetic_energy": "60% on S and 40% on Mo"}]}, "r_pm_per_V": {"r22": 0.15, "r51": -0.04, "r13": -0.02, "r33": 0.02}, "electrons_parts_pm_per_V": {"r22": 0.13, "r51": -0.05, "r13": -0.02, "r33": 0.01}, "ions_parts_pm_per_V": {"r22": 0.01, "r51": 0.0, "r13": 0.0, "r33": 0.01}, "refractive_indices_for_light_polarised": {"across c": 3.709, "along c": 2.227}}, "structure": {"cell": {"a": 3.171, "c": 19.266}, "sites": [["W", "1a", 0, 0, 0], ["Mo", "1a", 0, 0, 0.3538], ["Mo", "1b", "1/3", "2/3", 0.6765], ["S", "1a", 0, 0, 0.5958], ["S", "1a", 0, 0, 0.7573], ["S", "1b", "1/3", "2/3", 0.0811], ["S", "1b", "1/3", "2/3", 0.273], ["S", "1b", "1/3", "2/3", 0.4346], ["S", "1b", "1/3", "2/3", 0.9189]], "relaxed_in": "r²SCAN+rVV10", "starting_structure": "a calculated one from the Alexandria database"}, "ground_state": {"method": "r²SCAN+rVV10", "program": "dft", "energy_above_hull_meV_per_atom": 8, "magnetic_order": "none"}, "notes_on_the_results": {"notes": ["The electrons' response keeps r²SCAN's own gap, which is about 1.2 eV on its k-mesh, though a mesh can miss the band edges. The cell is clamped, as above its acoustic resonances, so the part that a piezoelectric strain adds is left out.", "With the force constants stiffer by an assumed error of 0.06 eV/Å², the largest r would be about 0.16 pm/V. With them as much softer, it could change far more.", "The remaining notes are on the crystal's structure and ground state.", "In a separate calculation of its elastic constants at 0 K, a strain lowered the structure's energy, so it came out mechanically unstable. These values are for it undistorted.", "At its size, the gap in r²SCAN+rVV10 is typically 20 to 40% too narrow, by our tests, and can be under half the real one."]}, "run_times": {"this_property": ["r²SCAN DFPT Raman tensors and χ⁽²⁾ with their ground state (9 atoms, 98 k-points, 507-point k-mesh for the density and further k-points of its own for the field's response): 2.5 min on 16 vCPUs (Intel Xeon).", "r²SCAN+rVV10 finite-difference Γ-point phonons with their ground state (9 atoms, 144 k-points): 48 s on 16 vCPUs (AMD EPYC).", "r²SCAN DFPT permittivity and Born charges with their ground state (9 atoms, 144 k-points, further k-points of its own for the field's response): 19 s on 16 vCPUs (AMD EPYC).", "Together these used 57 vCPU-minutes."]}}